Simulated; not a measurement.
{"formula": "NiCu", "space_group": "P-3m1", "property": "orbital make-up of the electronic states", "method": {"name": "r²SCAN, with Löwdin's projections of the states", "program": "our DFT code", "known_error": "In our tests on 61 crystals, our DFT code and VASP agreed within 0.05 eV on a centre and 1 point on a share nine times in ten, but another choice of orbitals often changes a share by 10 to 60% of itself, and typically moves a centre by 0.1 eV, or by 0.3 for an early metal's d and 0.7 for a metal's p."}, "notes": ["Our DFT code projects the states on free atoms' orbitals, made orthogonal by Löwdin's method, and our own script averages over energy, so counts and shares are approximate.", "A shell's centre is the mean energy of the middle 80% of its filled states, over all its element's atoms, and its marks are the means around their 10% and 90% points. Its count includes its share of the bonds, so a formally empty shell has one too.", "Energies are from the Fermi level, and states are counted down to −12 eV. A shell may have gaps between its marks, so its centre is a mean and needn't be a level. Weight in a distant band can pull a mark far out, and the centre too.", "Densities of states are of both spins, and are converged to about 5%, except beside narrow peaks and in dips. Those at the Fermi level are averaged over about 0.1 eV, so beside a steep edge they take in its tail.", "The rest of the states lies in shells that aren't named, such as most elements' outer s, or in no orbital, as between the atoms. Most metals' empty p shells aren't projected on, so their neighbours' counts and shares take in part of that weight.", "The remaining notes are on the crystal's structure and ground state.", "r²SCAN can give a metal moments that are too large, or that the real one lacks, and can choose the wrong order."], "caution": "The crystal's structure or ground state is in some doubt; see the notes after the results.", "structure": {"cell": {"a": 2.486, "c": 8.201}, "sites": [["Ni", "2d", "1/3", "2/3", 0.1196], ["Cu", "2d", "1/3", "2/3", 0.6277]], "relaxed_in": "r²SCAN", "starting_structure": "a calculated one from the Alexandria database"}, "values": {"filled_shells": {"Ni 3d": {"electrons_per_atom": 8.8, "centre_eV": -2.16, "lower_mark_eV": -4.2, "upper_mark_eV": -0.6}, "Cu 3d": {"electrons_per_atom": 9.8, "centre_eV": -2.99, "lower_mark_eV": -4.6, "upper_mark_eV": -1.5}}, "states_at_the_fermi_level_per_eV_per_atom": 0.88, "mean_states_per_eV_per_atom_in_ranges_from_the_fermi_level": {"−1.5 to 0 eV": 1.5, "−0.3 to 0 eV": 0.83, "0 to 0.3 eV": 0.83, "0 to 1.5 eV": 0.46}, "shares_at_the_fermi_level_percent": {"Ni 3d": 75, "Cu 3d": 8, "the rest": 17}, "states_at_the_fermi_level_per_eV_per_atom_of_its_element": {"Ni 3d": 1.32, "Cu 3d": 0.15}}, "ground_state": {"method": "r²SCAN", "program": "our DFT code", "energy_above_hull_meV_per_atom": 44, "magnetic_order": "antiferromagnetic", "kind_of_order_is_decided_in_this_method": false}, "notes_on_the_results": {"notes": ["Within 1.5 eV of the Fermi level the density of states, per eV and atom and averaged over about 0.1 eV, is highest (2.59) at −1.15 eV. Within 1.5 eV of the Fermi level it is lowest (0.28) at the upper end of that range.", "The remaining notes are on the crystal's structure and ground state.", "Another structure of this formula, one from the Materials Project in space group R-3m, lies 5 meV per atom below the crystal.", "The magnetic order is undecided, since the lowest states are too close to rank with confidence."]}, "run_times": {"this_property": ["Our DFT code, r²SCAN single point with density of states (8 atoms, 768 k-points, 3,600-point k-mesh for the density of states, spin-polarised): 23 s on 16 vCPUs (AMD EPYC)."]}}